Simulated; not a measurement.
{"formula": "MnCr2GeS6", "space_group": "R3", "property": "effective masses", "method": {"name": "r²SCAN without spin–orbit coupling or phonons, as the bare bands' conductivity masses, averaged over each edge's carriers at 300 K", "program": "The DFT code and BoltzTraP2 26.3.1", "known_error": "We have no test on magnets, whose masses depend strongly on the functional."}, "notes": ["A carrier's mass is the harmonic mean over directions.", "The distance to the next band is the least at one k-point, among the states within 0.1 eV of the edge.", "A density-of-states mass is that of one band with both spins which would hold as many carriers.", "The moments are held in their order, which a real crystal may have lost at 300 K. Another order, even of nearly the same energy, can halve or double a heavy mass.", "Coordinates of k are in the reciprocal axes of the conventional cell.", "The remaining notes are on the crystal's structure and ground state.", "r²SCAN can choose the wrong magnetic order, or give one to a crystal that really has none."], "caution": "Some of these results are doubtful; see the notes after them.", "values": {"electron_mass_mₑ": 1.1, "electron_masses_by_direction_mₑ": {"in the ab plane": 0.98, "along c": 1.3}, "electron_density_of_states_mass_mₑ": 1.6, "effective_density_of_conduction_states_at_300_K_per_cm3": 5e+19, "conduction_bottom_at": "zone-boundary point k = (0, 0.5, 1)", "distance_to_the_next_conduction_band_of_its_spin_eV": 0.28, "distance_to_the_conduction_bottom_of_the_other_spin_eV": 0.07, "hole_mass_mₑ": 1.4, "hole_masses_by_direction_mₑ": {"in the ab plane": 2.2, "along c": 0.83}, "hole_density_of_states_mass_mₑ": 1.6, "effective_density_of_valence_states_at_300_K_per_cm3": 5.3e+19, "valence_top_at": "near k = (0, 0, 0.2)", "distance_to_the_next_valence_band_of_its_spin_eV": 0.0, "distance_to_the_valence_top_of_the_other_spin_eV": 0.74}, "structure": {"cell": {"a": 6.093, "c": 16.547}, "sites": [["Mn", "3a", 0, 0, 0], ["Cr", "3a", 0, 0, 0.197], ["Cr", "3a", 0, 0, 0.6993], ["Ge", "3a", 0, 0, 0.5057], ["S", "9b", 0.0404, 0.6852, 0.269], ["S", "9b", 0.0236, 0.3559, 0.7712]], "relaxed_in": "r²SCAN", "starting_structure": "a calculated one from the Alexandria database"}, "ground_state": {"method": "r²SCAN", "program": "dft", "energy_above_hull_meV_per_atom": 118, "magnetic_order": "ferrimagnetic"}, "notes_on_the_results": {"notes": ["The gap of these bands, 0.46 eV, is well under HSE06's, 1.28, but HSE06 can overstate the gaps of such compounds, so either may be the nearer.", "The real crystal may be a metal, without these band edges.", "The remaining notes are on the crystal's structure and ground state.", "Without a U, the gap in r²SCAN of a compound with moments on an open d shell can be several times too narrow."]}, "run_times": {"this_property": ["r²SCAN single point with band energies, 5 runs (10 atoms, 6×6×6 k-mesh, spin-polarised): from 16 s (bands at 60 k-points) to 35 s (bands at 320 k-points) on 16 vCPUs (AMD EPYC), summing to 2.1 min.", "BoltzTraP2, band interpolation and Boltzmann transport (10 atoms, 5 bands, 566 irreducible k-points): 6 s on 4 vCPUs (AMD EPYC).", "Together these used 35 vCPU-minutes."]}}